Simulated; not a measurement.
{"material": "amorphous Nb₂O₅", "defect": "N in place of O", "method": "These results are calculated by density functional theory, in the hybrid HSE06 unless a key names another functional. The film is modelled by 6 periodic cells, with no surface, which were chosen from 8 for a low energy and a wide gap. First the learned potential PET-MAD-S 1.6 quenched them from the melt at about 60 K/ps, with springs to keep hot anions from pairing. r²SCAN then aged each by keeping whichever of over 100 local disturbances lowered it, and r²SCAN+rVV10 relaxed it to zero stress. Plain r²SCAN then relaxed its atoms once more. Each site is a random O atom of a cell. The film only relaxes about the defect, and isn't melted or annealed with it, so an impurity that was there during growth may be bonded otherwise. Our plane-wave PAW DFT code relaxed each charge at fixed volume and spin, first in r²SCAN (500 eV) from distorted starts and from the neighbouring charges' structures, and then in HSE06 (450 eV) from the best of those, at Γ. Spin–orbit coupling and zero-point motion are left out. Charged cells have Kumagai and Oba's correction, and vertical levels that of Gake et al., both in our own code, with the film's dielectric constants from perturbation theory in r²SCAN, at Γ in one to three of its cells.", "known_error": "In our tests, mostly on vacancies, H and main-group guests in oxides and nitrides, a site's thermodynamic level in HSE06 moved by 0.05 eV in VASP at the same structures (root mean square), by 0.2 in a cell four times as large, and by 0.2 with 60% more starts, which moved a mean of six sites by 0.1. Most hardly moved, and a few by 1 eV or more. Those starts moved HSE06's vertical levels by 0.4 eV, and formation energies in both HSE06 and r²SCAN by 0.2, apart from two sites in Si₃N₄. Where we compared them, HSE06's gaps of such cells lay from about 1.5 eV under measured ones (SiO₂ and AlN) to about 1 over (Nb₂O₅), so whether a level near an edge is in a real film's gap isn't settled.", "check_against_measurements": "In HSE06, eleven vertical levels in amorphous oxides were 0.9 eV from measured absorption, photoemission and detrapping energies (root mean square), which misses our bar of 0.6, though an absorption also has the attraction that these leave out. The error in a change was 1.2 eV, against 2.1 for predicting none. HSE06's thermodynamic levels in two silicate glasses failed against redox potentials in melts: under 80% of pairs were in order, and changes were worse than predicting none. A melt compensates each charge and these cells don't, and the errors follow the defect's charge, by about 1 eV for each unit.", "warnings": ["Some of these results are doubtful; see the notes after them."], "definitions": "A level is the Fermi level at which two relaxed charges are equal in energy, whatever barrier lies between them. A vertical level keeps the atoms of its first charge, and has no attraction between electron and hole. Each method's edges are its own highest filled and lowest empty levels of the same cell with nothing added. They can be tail states, and they and the film's own traps can lie on the miscoordinated atoms that a fast quench leaves. U is the level at which a charge gains an electron less that at which it loses one. It is given only at sites where every carrier is on or beside the defect, so its mean needn't be the difference of the mean levels. A carrier counts as spread if under about half of it lies in a sphere of 15 atoms' volume. So small a cell can't hold a shallow, hydrogen-like state. A state with no unpaired electron is spin-restricted. Each method has its own state of each charge, which is the lowest that it found, except that one with a spread carrier has to be 0.7 eV lower to count, and one with a carrier trapped elsewhere 0.5 eV. Charges that weren't tried can be lower, as the film itself can trap further carriers. A bond is any contact within 0.45 Å of the covalent radii's sum that no third atom bridges at over 80°. Formation energies have the Fermi level at the method's own valence edge, and exchange atoms with N₂ molecules and O₂ molecules. They leave out what the glass itself gained, where undoing the defect shows a gain.", "charges_tried": ["+1", "0", "−1"], "sites": 6, "levels": [{"charges": "+1/0", "above_valence_edge_in_hse06_ev": {"mean": 3.01, "standard_deviation": 0.36, "sites": 6}, "below_conduction_edge_in_hse06_ev": {"mean": 1.3, "standard_deviation": 0.39, "sites": 6}, "above_valence_edge_by_site_in_hse06_ev": [2.84, 2.97, 2.53, 3.12, 3.63, 2.95], "above_valence_edge_in_r2scan_ev": {"mean": 2.05, "standard_deviation": 0.38, "sites": 6}}, {"charges": "0/−1", "above_valence_edge_in_hse06_ev": {"mean": 1.72, "standard_deviation": 0.19, "sites": 6}, "below_conduction_edge_in_hse06_ev": {"mean": 2.59, "standard_deviation": 0.2, "sites": 6}, "above_valence_edge_by_site_in_hse06_ev": [1.44, 1.77, 1.58, 1.82, 1.98, 1.74], "above_valence_edge_in_r2scan_ev": {"mean": 1.01, "standard_deviation": 0.13, "sites": 6}}, {"charges": "+1/−1", "above_valence_edge_in_hse06_ev": {"mean": 2.37, "standard_deviation": 0.26, "sites": 6}, "below_conduction_edge_in_hse06_ev": {"mean": 1.95, "standard_deviation": 0.29, "sites": 6}, "above_valence_edge_by_site_in_hse06_ev": [2.14, 2.37, 2.06, 2.47, 2.81, 2.35], "above_valence_edge_in_r2scan_ev": {"mean": 1.53, "standard_deviation": 0.25, "sites": 6}}], "vertical_levels": [{"from_charge": "0", "to_charge": "+1", "above_valence_edge_in_hse06_ev": {"mean": 0.35, "standard_deviation": 0.26, "sites": 6}, "below_conduction_edge_in_hse06_ev": {"mean": 3.97, "standard_deviation": 0.27, "sites": 6}, "above_valence_edge_by_site_in_hse06_ev": [0.41, 0.19, 0.32, 0.5, 0.72, -0.06], "notes_on_hse06": ["At 1 of the 6 sites it lies within the valence band."]}, {"from_charge": "0", "to_charge": "−1", "above_valence_edge_in_hse06_ev": {"mean": 3.12, "standard_deviation": 0.22, "sites": 6}, "below_conduction_edge_in_hse06_ev": {"mean": 1.2, "standard_deviation": 0.26, "sites": 6}, "above_valence_edge_by_site_in_hse06_ev": [2.91, 3.41, 2.88, 3.2, 3.3, 3.0]}, {"from_charge": "−1", "to_charge": "0", "above_valence_edge_in_hse06_ev": {"mean": 0.4, "standard_deviation": 0.09, "sites": 6}, "below_conduction_edge_in_hse06_ev": {"mean": 3.91, "standard_deviation": 0.1, "sites": 6}, "above_valence_edge_by_site_in_hse06_ev": [0.35, 0.35, 0.42, 0.44, 0.3, 0.54]}], "u_by_charge_in_hse06_ev": {"0": {"mean": -1.28, "standard_deviation": 0.24, "sites": 6}}, "states_in_hse06": [{"charge": "+1", "sites_by_where_its_carriers_lie": {"on or beside the defect": 6}, "sites_where_it_is_the_lowest_of_the_charges_tried_somewhere_in_the_gap": 6, "sites_by_unpaired_electrons": {"0": 6}, "sites_with_a_new_bond_between_anions": {"N–O": 6}, "bonds_of_the_added_N": {"Nb": {"mean_number": 2.2, "mean_length_angstrom": 2.05}, "O": {"mean_number": 1.0, "mean_length_angstrom": 1.39}}, "formation_energy_in_hse06_ev": {"mean": 2.15, "standard_deviation": 0.44, "sites": 6}, "formation_energy_in_r2scan_ev": {"mean": 3.0, "standard_deviation": 0.43, "sites": 6}}, {"charge": "0", "sites_by_where_its_carriers_lie": {"on or beside the defect": 6}, "sites_where_it_is_the_lowest_of_the_charges_tried_somewhere_in_the_gap": 0, "sites_by_unpaired_electrons": {"1": 6}, "sites_by_element_with_most_spin": {"N": 6}, "spin_on_the_added_N_where_the_state_has_unpaired_electrons": {"mean": 0.8, "standard_deviation": 0.07, "sites": 6}, "bonds_of_the_added_N": {"Nb": {"mean_number": 2.3, "mean_length_angstrom": 2.05}}, "formation_energy_in_hse06_ev": {"mean": 5.16, "standard_deviation": 0.23, "sites": 6}, "formation_energy_in_r2scan_ev": {"mean": 5.05, "standard_deviation": 0.2, "sites": 6}}, {"charge": "−1", "sites_where_it_is_the_lowest_of_the_charges_tried_somewhere_in_the_gap": 6, "sites_by_unpaired_electrons": {"0": 6}, "bonds_of_the_added_N": {"Nb": {"mean_number": 2.3, "mean_length_angstrom": 1.94}}, "formation_energy_in_hse06_ev": {"mean": 6.88, "standard_deviation": 0.24, "sites": 6}, "formation_energy_in_r2scan_ev": {"mean": 6.07, "standard_deviation": 0.23, "sites": 6}}], "film": {"cells": 6, "atoms_in_a_cell": {"Nb": 30, "O": 75}, "atoms_of_all_its_cells_by_number_of_bonds_in_r2scan": {"Nb": {"4": 2, "5": 55, "6": 112, "7": 11}, "O": {"1": 3, "2": 316, "3": 127, "4": 4}}, "density_in_r2scan_rvv10_g_per_cm3": 4.32, "static_dielectric_constant_in_r2scan": 28.46, "electronic_dielectric_constant_in_r2scan": 4.97, "gap_in_hse06_ev": 4.31, "gap_in_r2scan_ev": 3.21, "cells_found_to_trap_one_hole_stably_with_nothing_added_in_hse06": "6 of 6", "level_of_that_hole_above_valence_edge_in_hse06_ev": {"mean": 1.13, "standard_deviation": 0.15, "sites": 6}, "cells_found_to_trap_one_electron_stably_with_nothing_added_in_hse06": "6 of 6", "level_of_that_electron_above_valence_edge_in_hse06_ev": {"mean": 3.94, "standard_deviation": 0.12, "sites": 6}}, "notes_on_the_results": {"warnings": ["A later check found that this learned potential's quench tends to leave Nb₂O₅ too open. We haven't tested how that affects the defects."]}, "run_times": ["a batch of r²SCAN relaxations in our DFT code, 108 runs (105 atoms): 14 to 910 s each on 16 vCPUs (AMD EPYC).", "a batch of HSE06 relaxations in our DFT code, 39 runs (2 to 105 atoms): 13 to 656 s each on 16 vCPUs (AMD EPYC).", "a batch of HSE06 single points in our DFT code, 6 runs (105 atoms): 168 to 340 s each on 16 vCPUs (AMD EPYC)."]}